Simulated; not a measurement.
{"formula": "TiPd12Ag3", "space_group": "P4/mmm", "property": "Bader charges", "method": {"name": "r²SCAN, with Bader's analysis of the density", "program": "our DFT code", "known_error": "In our tests on over 100 crystals, our DFT code's and VASP's mean charges of an element differed by 0.01 e in the median, and by about 0.3 e at most, in perchlorates, where our DFT code's match a calculation with all the electrons."}, "notes": ["Sites are numbered by element in the order of the structure's list, and are given only where an element's atoms differ by 0.05 e or more.", "A Bader charge is not an oxidation state: in a salt it's usually smaller, and in an alloy it also counts how the atoms share the space.", "Our own script averages the atoms' charges, and gives any maximum of the density on a bond between two like atoms of a non-metal or metalloid to those atoms.", "Electrons between the atoms, as in an electride, count as an atom's unless the density has a maximum there."], "caution": "The crystal's structure or ground state is in some doubt; see the notes after the results.", "values": {"mean_charges_e": {"Ti": 1.62, "Pd": -0.17, "Ag": 0.15}, "charges_of_unlike_sites_e": {"Pd1": -0.4, "Pd2": -0.05, "Pd3": -0.09, "Pd4": -0.3, "Pd5": -0.06}, "mean_basin_volumes_Å3": {"Ti": 9.4, "Pd": 15.9, "Ag": 15.0}}, "structure": {"cell": {"a": 3.941, "c": 15.743}, "sites": [["Ti", "1a", 0, 0, 0], ["Pd", "1c", 0.5, 0.5, 0], ["Pd", "1d", 0.5, 0.5, 0.5], ["Pd", "2h", 0.5, 0.5, 0.2467], ["Pd", "4i", 0, 0.5, 0.1186], ["Pd", "4i", 0, 0.5, 0.3742], ["Ag", "1b", 0, 0, 0.5], ["Ag", "2g", 0, 0, 0.2478]], "relaxed_in": "r²SCAN", "starting_structure": "a calculated one from the Alexandria database"}, "ground_state": {"method": "r²SCAN", "program": "our DFT code", "energy_above_hull_meV_per_atom": 30, "magnetic_order": "ferromagnetic", "kind_of_order_is_decided_in_this_method": false}, "notes_on_the_results": {"notes": ["The remaining notes are on the crystal's structure and ground state.", "DFT often gives a metal weak moments that the real one lacks, so this one's may not be real."]}, "run_times": {"this_property": ["Our DFT code, r²SCAN single point with Bader charges (16 atoms, 864 k-points, spin-polarised): 3.5 min on 16 vCPUs (Intel Xeon)."]}}